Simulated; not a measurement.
{"formula": "Sr2Pd12Ga7", "space_group": "P-6", "property": "plasma frequency and Fermi velocity", "method": {"name": "r²SCAN", "program": "The DFT code and BoltzTraP2 26.3.1", "known_error": "In our tests on 28 metals, its plasma frequencies missed the measured ones by 13% in the median and were mostly too high, most of all in the magnets Fe and FeSn, at 1.7 and 2.6 times the measured."}, "notes": ["BoltzTraP2 interpolated the bands from 1288 irreducible k-points. The sums over the Fermi surface are at 300 K, without spin–orbit coupling. The plasma frequency is Drude's, unscreened. All electrons are taken to have one mean free path λ, which isn't calculated. Correlations that make electrons heavier are left out."], "values": {"plasma_frequency_eV": 2.72, "rms_fermi_velocity_1e5_m_per_s": 3.85, "resistivity_times_mean_free_path_1e-16_ohm_m2": 27.2, "lowest_plasma_frequency_eV": 2.57, "highest_plasma_frequency_eV": 2.99, "resistivity_times_mean_free_path_along_best_axis_1e-16_ohm_m2": 23.6, "resistivity_times_mean_free_path_along_worst_axis_1e-16_ohm_m2": 29.5}, "structure": {"cell": {"a": 10.106, "c": 4.034}, "sites": [["Sr", "1a", 0, 0, 0], ["Sr", "1d", "1/3", "2/3", 0.5], ["Pd", "3j", 0.1242, 0.3936, 0], ["Pd", "3j", 0.3873, 0.1972, 0], ["Pd", "3k", 0.036, 0.7597, 0.5], ["Pd", "3k", 0.5539, 0.1275, 0.5], ["Ga", "1e", "2/3", "1/3", 0], ["Ga", "3j", 0.0464, 0.5977, 0], ["Ga", "3k", 0.2699, 0.0286, 0.5]], "relaxed_in": "r²SCAN", "starting_structure": "a calculated one from the Alexandria database"}, "ground_state": {"method": "r²SCAN", "program": "dft", "energy_above_hull_meV_per_atom": 35, "magnetic_order": "none"}, "notes_on_the_results": {"notes": ["The plasma frequency is 2.57 eV in the ab plane and 2.99 along c, with a root mean square of 2.72. On their own k-mesh, these sums have 0.32 states per eV and atom at the Fermi level.", "The resistivity times λ is 29.5 × 10⁻¹⁶ Ω m² in the ab plane and 23.6 along c, with a harmonic mean of 27.2."]}, "run_times": {"this_property": ["r²SCAN single point with band energies, 11 runs (21 atoms, 160 k-points): from 20 s (bands at 35 k-points) to 8.6 min (bands at 320 k-points) on 16 vCPUs, summing to 35 min.", "BoltzTraP2, band interpolation and Boltzmann transport, 5 runs (21 atoms, 10 bands): from 4 s (35 irreducible k-points) to 13 s (1,288 irreducible k-points) on 4 vCPUs (AMD EPYC), summing to 33 s.", "Together these used 9.4 vCPU-hours."]}}